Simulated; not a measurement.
{"formula": "Au8ZnGa2", "space_group": "P-1", "property": "electric field gradients and quadrupole couplings", "method": {"name": "r²SCAN", "program": "dft", "known_error": "These runs use's own PAW data, which differ from the ground state's."}, "notes": ["The gradients are for atoms at rest. Vzz is the tensor's principal value of largest size. A coupling is the size of eQVzz/h, for the isotope's tabulated quadrupole moment Q (Stone, IAEA, INDC(NDS)-0833, 2021). A site's number counts its element's sites in the structure's order.", "Spin–orbit coupling is left out, which can move the gradients at and beside Au. In our tests it moved some heavy elements' by next to nothing, and Bi's in Bi₂Se₃ by over half."], "caution": "Some of these results are doubtful; see the notes after them.", "structure": {"cell": {"a": 4.762, "b": 6.195, "c": 7.389, "alpha": 109.41, "beta": 106.88, "gamma": 96.66}, "sites": [["Au", "2i", 0.1768, 0.9632, 0.375], ["Au", "2i", 0.2139, 0.4383, 0.3342], ["Au", "2i", 0.2867, 0.6522, 0.0417], ["Au", "2i", 0.3774, 0.8682, 0.7675], ["Zn", "1a", 0, 0, 0], ["Ga", "2i", 0.2651, 0.3741, 0.6793]], "relaxed_in": "r²SCAN", "starting_structure": "a calculated one from the Alexandria database"}, "values": {"sites": {"Au1": {"Vzz_1e21_V_per_m2": -17.1, "asymmetry": 0.54, "Vzz_axis": "towards a neighbouring Au", "isotope": "197Au", "quadrupole_coupling_size_MHz": 226, "highest_NQR_line_MHz": 118}, "Au2": {"Vzz_1e21_V_per_m2": -11.7, "asymmetry": 0.71, "Vzz_axis": "towards a neighbouring Au", "isotope": "197Au", "quadrupole_coupling_size_MHz": 154, "highest_NQR_line_MHz": 83.3}, "Au3": {"Vzz_1e21_V_per_m2": 6.65, "asymmetry": 0.46, "Vzz_axis": "at 57° to its shortest bond (to Ga)", "isotope": "197Au", "quadrupole_coupling_size_MHz": 88.0, "highest_NQR_line_MHz": 45.6}, "Au4": {"Vzz_1e21_V_per_m2": -9.45, "asymmetry": 0.18, "Vzz_axis": "towards a neighbouring Au", "isotope": "197Au", "quadrupole_coupling_size_MHz": 125, "highest_NQR_line_MHz": 62.8}, "Zn": {"Vzz_1e21_V_per_m2": 5.62, "asymmetry": 0.35, "isotope": "67Zn", "quadrupole_coupling_size_MHz": 16.6, "highest_NQR_line_MHz": 4.86}, "Ga": {"Vzz_1e21_V_per_m2": -2.7, "asymmetry": 0.85, "isotope": "69Ga", "quadrupole_coupling_size_MHz": 11.2, "highest_NQR_line_MHz": 6.23}}}, "ground_state": {"method": "r²SCAN", "program": "dft", "energy_above_hull_meV_per_atom": 12, "magnetic_order": "none"}, "notes_on_the_results": {"notes": ["By Löwdin's projections in the DFT code, Au1's d orbitals hold 9.70 electrons, and dxy + dx²−y² − (dxz + dyz)/2 − dz² is +0.03, with z along the axis of Vzz; Au2's d orbitals hold 9.69 electrons, and dxy + dx²−y² − (dxz + dyz)/2 − dz² is +0.03, with z along the axis of Vzz; Au4's d orbitals hold 9.77 electrons, and dxy + dx²−y² − (dxz + dyz)/2 − dz² is +0.03, with z along the axis of Vzz. These counts move charge from anions to cations, so they compare only between sites with like neighbours, and to about 0.03 electron. A positive imbalance makes Vzz more positive, but uneven p orbitals, which aren't counted, often outweigh it.", "The gradient at Au1, Au2, Au3 and Au4 is less sure than the known error says. Those of linear gold(I) were 11 to 38% too small, and those of square-planar gold(III) up to 1.9 mm/s off, most of all where the measured one is near zero.", "At Zn and Ga, a coarser mesh of k-points may change the gradient by up to a quarter, or by 0.04 × 10²¹ V/m² where it is small.", "Where the asymmetry is near 1, Vzz's sign and axis say little."]}, "run_times": {"this_property": ["r²SCAN single point with electric field gradients (11 atoms, 1,134 k-points): 1.8 min on 16 vCPUs (Intel Xeon).", "r²SCAN single point with electric field gradients on a coarser k-mesh as a check (11 atoms, 539 k-points): 34 s on 16 vCPUs (Intel Xeon).", "r²SCAN single point (11 atoms, 539 k-points): 30 s on 16 vCPUs (AMD EPYC).", "Together these used 46 vCPU-minutes."]}}